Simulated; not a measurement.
{"formula": "SrNp4O12", "space_group": "C2/m", "property": "relaxed structure and formation energy", "method": {"name": "r²SCAN", "program": "dft", "known_error": "On compounds of Pa to Cm in our tests, with or without rVV10, it missed over 50 measured formation enthalpies by 0.07 to 0.08 eV per atom and 147 volumes by 2.2% on average."}, "notes": ["A learned potential took the relaxation's first steps, and DFT finished it. No distortion of lower symmetry was looked for, except any that an order of spins or orbitals brings, so the crystal may be unstable against one.", "The values with spin–orbit coupling rest on a further run, with no atom moved and the spins started along c. All the others leave it out. With Pa to Cm we haven't tested the coupling's effect on the formation energy against measurement, and it can differ much between functionals and between programs.", "The hull is built from a list of measured and predicted phases of these elements, in the same method. Most of those were relaxed by a learned potential and then loosely by DFT, which in a few left the potential's cell as it was.", "In our tests the cohesive energies of Th to Cm missed by up to 1 eV per atom.", "A label such as Np1 counts that element's sites, in the structure's order.", "The formation energy is relative to fcc Sr (ferromagnetic in r²SCAN, unlike the real metal; the moments lower that metal by about 8 meV per Sr atom), α-Np and O₂ molecules.", "Our list of phases has no other structure of this formula, so none was compared.", "A partly filled 5f shell has several states in r²SCAN, and a calculation can end in one that is up to 0.1 eV per atom above the lowest, with another gap and another ranking of the magnetic orders. An order of the 5f electrons can distort a crystal far more here than it really does: in our tests it strained a cubic one by 3.5%.", "The moments on neptunium are the spins alone, without the orbital moment, which opposes the spin and is usually as large or larger. The real moments on neptunium, and their order, may be quite different, or they may vanish.", "Neptunium has no stable isotope, so this crystal is radioactive.", "r²SCAN can give a metal moments that are too large, or that the real one lacks, and can choose the wrong order."], "caution": "Some of these results are doubtful; see the notes after them.", "values": {"formation_energy_eV_per_atom": -3.157, "energy_above_hull_meV_per_atom": 64, "cohesive_energy_eV_per_atom": 6.29, "band_gap_eV": 0.0, "states_at_fermi_level_per_eV_per_atom": 0.09, "unenhanced_sommerfeld_coefficient_mJ_per_K2_per_mol_of_atoms": 0.21, "density_g_per_cm3": 6.95, "volume_Å3_per_atom": 17.25, "magnetic_order": "ferrimagnetic", "kind_of_order_is_decided_in_this_method": false, "net_moment_μB_per_formula_unit": 4.0, "formation_energy_with_spin_orbit_eV_per_atom": -3.201, "band_gap_with_spin_orbit_eV": 0.0, "states_at_fermi_level_with_spin_orbit_per_eV_per_atom": 0.11, "dimensions_of_bonding": 3, "is_polar": false, "nearest_neighbours_Å": {"Np–O": 1.89, "Sr–O": 2.65}, "neighbours": {"Sr": "12 O (8 at 2.65, 2 at 3.19 and 2 at 3.27 Å) [distorted SrO₁₂ cuboctahedron]", "Np1": "6 O (4 at 1.97 and 2 at 2.30 Å) [NpO₆ octahedron, uneven bonds, angles 86 to 94°]", "Np2": "6 O (2 at 1.89 and 4 at 2.31 Å, the nearest two 180° apart) [NpO₆ octahedron, uneven bonds, angles 79 to 101°]", "Np3": "6 O (2 at 1.96, 2 at 2.09 and 2 at 2.30 Å) [NpO₆ octahedron, uneven bonds, angles 84 to 96°]", "O1": "2 Np at 2.09 Å (167° apart) and 1 Sr at 3.19 Å", "O2": "2 Np at 1.89 and 2.30 Å (165° apart)", "O3 and O4": "2 Np (1 at 1.96 to 1.97 and 1 at 2.30 to 2.31 Å) (160° apart) and 1 Sr at 2.65 Å"}, "shortest_distances_of_other_pairs_Å": {"Sr–Np": 3.56}, "lowest_mixture_of_other_formulas": [{"formula": "Np2O5", "space_group": "C2/c", "share_of_atoms": 0.412, "formation_energy_eV_per_atom": -3.315, "structure_is_from": "the Materials Project"}, {"formula": "SrNpO4", "space_group": "Pbcm", "share_of_atoms": 0.353, "formation_energy_eV_per_atom": -3.276, "structure_is_by_analogy": true}, {"formula": "NpO3", "space_group": "I4/mcm", "share_of_atoms": 0.235, "formation_energy_eV_per_atom": -2.971, "structure_is_by_analogy": true}], "energy_above_that_mixture_meV_per_atom": 64}, "structure": {"cell": {"a": 8.314, "b": 11.807, "c": 7.118, "beta": 122.9}, "sites": [["Sr", "2a", 0, 0, 0], ["Np", "2c", 0, 0, 0.5], ["Np", "2d", 0, 0.5, 0.5], ["Np", "4e", 0.25, 0.25, 0], ["O", "4g", 0, 0.2701, 0], ["O", "4i", 0.296, 0, 0.5447], ["O", "8j", 0.0738, 0.1139, 0.7348], ["O", "8j", 0.1849, 0.375, 0.7897]], "relaxed_in": "r²SCAN", "before_relaxation": {"source": "a calculated one from the Alexandria database", "space_group": "I4/mmm", "cell": {"a": 8.378, "c": 8.341}, "sites": [["Sr", "2a", 0, 0, 0], ["Np", "8f", 0.25, 0.25, 0.25], ["O", "8h", 0.2599, 0.2599, 0], ["O", "16n", 0, 0.2402, 0.2219]]}}, "notes_on_the_results": {"notes": ["The states at the Fermi level are averaged over about 0.1 eV. Its bands overlap so little that this average may be what gives it most of them, so they and the Sommerfeld coefficient are only rough.", "The crystal's relaxation began in space group I4/mmm with 17 atoms in the primitive cell, and didn't keep that symmetry.", "Through its 12 O, Sr shares faces with 8 Np. Through its 6 O, each Np shares faces with 2 Sr, and corners with 6 Np (Np–O–Np 160 to 167°).", "The magnetic order is undecided, since the lowest states are too close to rank with confidence.", "Any gap is under 0.05 eV, as the valence and conduction bands touch or nearly do. r²SCAN puts the filled 5f levels of neptunium too high and the empty ones too low, which can close a gap, and then makes its magnetic order unreliable. Such salts are usually insulators, so the real crystal may well have a gap.", "With spin–orbit coupling it has no gap, as the valence and conduction bands, of both spins together, overlap by at least 0.03 eV. Without it there is none, as they touch."]}, "run_times": {"relaxation_and_ground_state": ["The learned potential PET-OMat, first guess at the structure, which DFT may not use (17 atoms): 6 s on 4 vCPUs (AMD EPYC).", "r²SCAN single point, 4 runs (17 atoms): from 26 s (4×4×4 k-mesh, light settings) to 5.3 min (32 k-points, spin-polarised) on 4 vCPUs (Intel Xeon), summing to 9.2 min.", "r²SCAN single point, 24 runs (spin-polarised): from 25 s (17 atoms, 4×4×4 k-mesh, light settings) to 4.8 min (34 atoms, 75 k-points) on 16 vCPUs, summing to 43 min.", "r²SCAN relaxation, 5 runs (spin-polarised): from 2.6 min (17 atoms, 150 k-points, 5 steps) to 47 min (34 atoms, 32 k-points, 16 steps) on 16 vCPUs (Intel Xeon), summing to 75 min.", "r²SCAN relaxation (17 atoms, 192 k-points, spin-polarised, 14 steps): 28 min on 32 vCPUs (Intel Xeon).", "r²SCAN relaxation, with its SCF unconverged, 2 runs (spin-polarised): 4.3 min (17 atoms, 192 k-points) and 5.1 min (34 atoms, 32 k-points) on 16 vCPUs (Intel Xeon).", "r²SCAN single point with band energies, 4 runs (17 atoms, 7×7×7 k-mesh, spin-polarised): from 2.9 min (bands at 17 k-points) to 4.0 min (bands at 36 k-points) on 16 vCPUs (Intel Xeon), summing to 13 min.", "r²SCAN single point with density of states (17 atoms, 4×4×4 k-mesh, 8×8×8 k-mesh for the density of states, spin-polarised): 71 s on 16 vCPUs (Intel Xeon).", "r²SCAN+SOC single point with density of states (17 atoms, 4×4×4 k-mesh, 8×8×8 k-mesh for the density of states): 15 min on 16 vCPUs (Intel Xeon).", "r²SCAN+SOC single point with band energies (17 atoms, 4×4×4 k-mesh, bands at 14 k-points): 13 min on 16 vCPUs (Intel Xeon).", "Together these used 61 vCPU-hours."]}}